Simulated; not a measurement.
{"formula": "TlNiTeO6", "space_group": "P4_2nm", "property": "band gap", "method": {"name": "HSE06, without phonons or spin–orbit coupling, but for the values that name the coupling", "program": "dft", "known_error": "In our tests on 44 magnetic insulators of 3d metals, HSE06 missed the measured gap, mostly an edge of absorption, by 0.7 eV on average, and was usually too wide."}, "notes": ["Whether the gap is direct is judged in the zone of the magnetic cell, which is twice as large as the crystal's primitive cell and folds its bands.", "HSE06 can hold up moments and open a false gap in a compound that is really a metal, as many with one d electron or a mixed valence are.", "That is with the moments along c, and is only an estimate, since a magnet's band edges may be other states in the two methods.", "The remaining notes are on the crystal's structure and ground state.", "r²SCAN+U can choose the wrong magnetic order, or give one to a crystal that really has none."], "caution": "The crystal's structure or ground state is in some doubt; see the notes after the results.", "values": {"band_gap_eV": 1.17, "gap_type": "indirect", "least_direct_gap_eV": 1.24, "band_gap_with_spin_orbit_eV": 1.17, "sizes_of_the_largest_moments_within_atomic_spheres_μB": {"Ni": 1.25, "O": 0.13}}, "structure": {"cell": {"a": 4.784, "c": 9.376}, "sites": [["Tl", "2a", 0, 0, 0], ["Ni", "2a", 0, 0, 0.3338], ["Te", "2a", 0, 0, 0.667], ["O", "4c", 0.1732, 0.1732, 0.5007], ["O", "4c", 0.1976, 0.1976, 0.812], ["O", "4c", 0.21, 0.21, 0.1768]], "relaxed_in": "r²SCAN+U (U = 2.4 eV on Ni)", "starting_structure": "a calculated one from the Alexandria database"}, "ground_state": {"method": "r²SCAN+U", "program": "dft", "energy_above_hull_meV_per_atom": 120, "band_gap_eV": 0.2, "band_gap_with_spin_orbit_eV": 0.2, "magnetic_order": "antiferromagnetic"}, "notes_on_the_results": {"notes": ["Spin–orbit coupling doesn't change the gap in r²SCAN+U on this structure, and so is taken not to change HSE06's.", "The coupling changes the ground state's gap by at most a third, and on average narrows its direct gaps by under a third of the least one, so the bands are taken not to be inverted by it.", "The remaining notes are on the crystal's structure and ground state.", "The ground state's band edges weren't searched for again with spin–orbit coupling, so its gap with that may be too wide."]}, "run_times": {"this_property": ["HSE06 single point with band energies, 2 runs (36 atoms, 3×3×3 k-mesh, spin-polarised): 1.9 min (bands at 5 k-points) and 2.0 min (bands at 7 k-points) on 32 vCPUs (Intel Xeon)."]}}